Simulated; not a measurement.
{"formula": "Nb3Al", "space_group": "Pm-3n", "property": "relaxed structure and ground state", "method": {"name": "optB88-vdW", "program": "VASP 6.6.1", "in_general": "The crystal is relaxed with density functional theory in VASP, a plane-wave PAW code, using optB88-vdW, a nonlocal van der Waals functional, with spin. DFT starts from a learned potential's guess (PET-MAD or PET-OMat) where that lies near the starting structure, and from the starting structure too where the guess goes far. A few collinear magnetic orders are tried wherever a moment survives, and the relaxation keeps the starting symmetry unless such an order lowers it. All this is at 0 K, for perfectly ordered crystals, without zero-point energy, spin–orbit coupling or a Hubbard U. VASP gives the energies, forces and stresses, and our own optimiser moves the atoms and the cell, with the stress corrected for the finite cutoff."}, "values": {"volume_Å3_per_atom": 17.47, "density_g_per_cm3": 7.27, "formation_energy_eV_per_atom": -0.171, "band_gap_eV": 0.0, "magnetic_order": "none"}, "structure": {"cell": {"a": 5.189}, "sites": [["Nb", "6c", 0.25, 0, 0.5], ["Al", "2a", 0, 0, 0]], "relaxed_in": "optB88-vdW", "starting_structure": "a calculated one from the Materials Project", "before_relaxation": {"space_group": "Pm-3n", "cell": {"a": 5.207}, "sites": [["Nb", "6c", 0.25, 0, 0.5], ["Al", "2a", 0, 0, 0]]}}, "notes_on_the_results": {"notes": ["Relaxed Nb₃Al: space group Pm-3n, 8 atoms in the primitive cell, 17.47 Å³ per atom, 7.27 g/cm³", "Neighbours: Nb has 10 Nb (2 at 2.59 and 8 at 3.18 Å) and 4 Al at 2.90 Å. Al has 12 Nb at 2.90 Å [icosahedron].", "Formation energy: −0.171 eV per atom, from bcc Nb (space group Im-3m) and fcc Al (space group Fm-3m).", "Magnetism: no moments. No lower state came from starting with parallel or opposed spins.", "Band gap (optB88-vdW): none, so it is a metal. The density of states at the Fermi level, averaged over about 0.1 eV, is 1.72 per eV per atom."]}, "run_times": {"this_calculation": ["VASP, optB88-vdW single point, 6 runs (8 atoms): from 30 s (32 k-points, spin-polarised, light settings) to 3.5 min (256 k-points, spin-polarised, light settings) on 16 vCPUs, summing to 7.9 min.", "VASP, optB88-vdW single point, 3 runs (16 atoms, 128 k-points, spin-polarised, light settings): 2.0 to 3.6 min each on 32 vCPUs (AMD EPYC), summing to 8.8 min.", "The learned potential PET-OMat, finite-difference Hessian to precondition DFT's relaxation (8 atoms): 11 s on 4 vCPUs (AMD EPYC).", "VASP, optB88-vdW relaxation (8 atoms, 128 k-points, 3 steps): 72 s on 16 vCPUs (AMD EPYC).", "VASP, optB88-vdW single point with band energies (8 atoms, 500 k-points, bands at 48 k-points): 4.0 min on 16 vCPUs (AMD EPYC).", "Together these used 8.2 vCPU-hours."]}}